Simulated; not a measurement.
{"formula": "ThRh", "space_group": "Cmcm", "property": "optical response and colour of a metal", "method": {"name": "r²SCAN", "program": "dft", "known_error": "In our tests on 21 metals, its reflectance near 633 nm missed the measured one by 4 percentage points in the median, but by 19 to 28 in copper, TiN and AuAl₂, and in an earlier test by 38 in VN."}, "notes": ["The spectrum is that of independent particles, without local fields or spin–orbit coupling. The free electrons' damping isn't calculated, but taken as 0.1 eV. The transitions between bands are smeared by 0.1 eV, and their lifetimes, which would smooth peaks and dips, are left out.", "A reflectance is a flat surface's at normal incidence, and the colour is that of its mirror reflection in daylight. They and ε are means over polarisations. The film is free-standing and has that mean ε, and the sunlight is AM1.5G. The sphere is far smaller than the wavelength, and a value for a range is a mean over photon energy.", "The lowest plasmon is taken as the first energy at which ε₁ rises through zero with an ε₂ under 2, or under 5 if that zero is sharp. The strongest peak of energy loss can lie far higher. Over 8 eV ε₁ often grazes zero, so the plasmon can be many eV wide, and another zero could have counted. Its energy hasn't been tested against measurement."], "caution": "The crystal's structure or ground state is in some doubt; see the notes after the results.", "values": {"unscreened_plasma_energy_of_free_electrons_eV": 5.47, "least_unscreened_plasma_energy_over_polarisations_eV": 4.49, "polarisation_of_plasmon_and_onset": "along c", "lowest_plasmon_eV": 12.49, "interband_onset_eV": null, "reflectance_percent": {"450 nm": 51, "550 nm": 54, "633 nm": 55, "650 nm": 55}, "permittivity_at_633_nm": {"ε1": 2.8, "ε2": 25}, "interband_ε2": {"0.5 eV": 32, "0.75 eV": 19, "1 eV": 21, "1.25 eV": 24, "1.5 eV": 23, "2 eV": 24, "3 eV": 16, "5 eV": 13}, "colour_CIELAB": {"L*": 79, "a*": 0, "b*": 3, "C*": 3}, "sunlight_absorbed_by_an_opaque_piece_percent": 43, "daylight_through_a_10_nm_film_percent": 20, "width_of_hyperbolic_range_eV": 0.0, "absorption_of_a_small_sphere_in_water_um2_per_um3": {"400 to 700 nm": 13, "700 to 1350 nm": 5.6}, "mean_interband_ε2_from_800_to_2500_nm": 23}, "structure": {"cell": {"a": 3.89, "b": 11.587, "c": 4.117}, "sites": [["Th", "4c", 0, 0.1353, 0.25], ["Rh", "4c", 0, 0.4013, 0.25]], "relaxed_in": "r²SCAN", "starting_structure": "a calculated one from the Materials Project"}, "ground_state": {"method": "r²SCAN", "program": "dft", "energy_above_hull_meV_per_atom": 0, "magnetic_order": "none"}, "notes_on_the_results": {"notes": ["The free electrons' plasma energy is 5.47 eV (5.6 along a, 4.5 along b and 6.2 along c). The plasmon is given for light polarised along c, where the crystal conducts best. That polarisation's ε₁ first rises through zero at 1.64 eV, but with an ε₂ of 24 that is too damped to count as a plasmon. The lowest zero that is sharp, or has little loss, is the plasmon at 12.49 eV.", "Up to 8 eV, the mean ε₂ of the transitions between bands has a local peak of 24 at 1.2 eV. For light polarised along c, the ε₂ of the transitions between bands is already over 1 at 0.3 eV, the lowest energy that is looked at, so no onset is given. A clear window, in which it stays under 1 just above the plasmon, is looked for only where the plasmon lies under 5 eV.", "At 633 nm, by axis, ε is 3.3 + 29i along a, 6.2 + 19i along b and −0.99 + 26i along c. Depending on the polarisation, it reflects 58% along a, 48% along b and 59% along c, a contrast of 10 points by the unrounded values.", "The absorption of a small sphere of it in water has no strong, clear peak between 0.5 and 5 eV, but rises to 40 μm² per μm³ by 5 eV. The sphere's plasmon needs ε₁ near −3.5 and a small ε₂.", "From 1.92 eV to 3.17 eV, ε₁ is negative for one polarisation and positive for another, and that is the widest of several such stretches. But to count as hyperbolic it has to be larger in size than ε₂ in both, and no such range is 0.05 eV wide. Within that stretch it comes nearest at 2.20 eV, where ε is 0.16 + 26i along a, 6.2 + 18i along b and −4.2 + 21i along c.", "The remaining notes are on the crystal's structure and ground state.", "Learned potentials relaxed some other structures of this formula and put them higher, and DFT didn't calculate them, so one may still be lower."]}, "run_times": {"this_property": ["r²SCAN single point with independent-particle optics (4 atoms, 648 k-points, 61 empty bands): 8.9 min on 4 vCPUs (AMD EPYC)."]}}